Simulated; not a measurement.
{"formula": "Ce3In", "space_group": "Pm-3m", "property": "relaxed structure and formation energy", "method": {"name": "r²SCAN", "program": "dft", "known_error": "On alloys and other crystals with few anions or none in our tests, it missed measured formation enthalpies by 0.05 eV per atom and volumes by 1.5% on average."}, "notes": ["A learned potential took the relaxation's first steps, and DFT finished it. No distortion of lower symmetry was looked for, except any that an order of spins or orbitals brings, so the crystal may be unstable against one.", "The hull is built from a list of measured and predicted phases of these elements, in the same method. Most of those were relaxed by a learned potential and then loosely by DFT, which in a few left the potential's cell as it was.", "The states at the Fermi level are averaged over about 0.1 eV.", "The formation energy is relative to fcc Ce and tetragonal In.", "r²SCAN leaves the 4f electron of trivalent Ce at the Fermi level, which can make an insulator a metal. A partly filled 4f shell has several states in r²SCAN, and a calculation can end in one that is up to 0.1 eV per atom above the lowest.", "r²SCAN can give a metal moments that are too large, or that the real one lacks, and can choose the wrong order.", "The moment on Ce is the spin alone, without the orbital moment, which opposes the spin and is usually larger."], "values": {"formation_energy_eV_per_atom": -0.34, "energy_above_hull_meV_per_atom": 0, "cohesive_energy_eV_per_atom": 3.92, "band_gap_eV": 0.0, "states_at_fermi_level_per_eV_per_atom": 1.91, "unenhanced_sommerfeld_coefficient_mJ_per_K2_per_mol_of_atoms": 4.51, "density_g_per_cm3": 7.57, "volume_Å3_per_atom": 29.35, "magnetic_order": "ferromagnetic", "kind_of_order_is_decided_in_this_method": true, "net_moment_μB_per_formula_unit": 4.75, "dimensions_of_bonding": 3, "is_polar": false, "nearest_neighbours_Å": {"Ce–Ce": 3.46, "Ce–In": 3.46}, "neighbours": {"Ce": "8 Ce at 3.46 Å and 4 In at 3.46 Å [cuboctahedron]", "In": "12 Ce at 3.46 Å [cuboctahedron]"}, "lowest_mixture_of_other_formulas": [{"formula": "Ce2In", "space_group": "P6_3/mmc", "share_of_atoms": 0.75, "formation_energy_eV_per_atom": -0.404, "structure_is_from": "the Materials Project"}, {"formula": "Ce", "share_of_atoms": 0.25}], "energy_above_that_mixture_meV_per_atom": -37}, "measured": ["The measured Weiss temperature is −50 K, from a fit above 70 K, from the magnetic susceptibility, on a polycrystal (from a paper on the web site nuclea.cnea.gob.ar).", "Measured: Sommerfeld coefficient 375 mJ/(K²·mol of atoms) (Cu3Au type, C_M/T extrapolated to 0 K).", "Measured: Sommerfeld coefficient 380 mJ/(K²·mol of atoms) (Cu3Au type, approximate, magnetic C/T extrapolated to 0 K, phonons subtracted).", "Measured: band gap 0 eV (Cu3Au type, a metal, no gap)."], "structure": {"cell": {"a": 4.897}, "sites": [["Ce", "3c", 0, 0.5, 0.5], ["In", "1a", 0, 0, 0]], "relaxed_in": "r²SCAN", "before_relaxation": {"source": "a calculated one from the Materials Project", "space_group": "Pm-3m", "cell": {"a": 4.9}, "sites": [["Ce", "3c", 0, 0.5, 0.5], ["In", "1a", 0, 0, 0]]}}, "notes_on_the_results": {"notes": ["Learned potentials relaxed some other structures of this formula and put them higher, and DFT didn't calculate them. The nearest are in space groups Cmcm and P6_3/mmc, and are estimated to lie about 65 and 70 meV per atom higher.", "The relaxed crystal is itself among the listed phases, one from the Materials Project, and the Materials Project or the COD lists a sample in its space group."]}, "run_times": {"relaxation_and_ground_state": ["r²SCAN single point, 9 runs: from 8 s (4 atoms, 500 k-points, light settings) to 3.2 min (8 atoms, 384 k-points, spin-polarised) on 4 vCPUs (AMD EPYC), summing to 8.2 min.", "r²SCAN single point (16 atoms, 108 k-points, spin-polarised, light settings): 60 s on 16 vCPUs (AMD EPYC).", "r²SCAN relaxation (4 atoms, 500 k-points, spin-polarised, 5 steps): 48 s on 4 vCPUs (AMD EPYC).", "r²SCAN relaxation, 2 runs (spin-polarised): 28 s (4 atoms, 2,048 k-points, 3 steps) and 81 s (8 atoms, 192 k-points, 4 steps) on 16 vCPUs (AMD EPYC).", "r²SCAN single point with band energies (4 atoms, 2,048 k-points, bands at 85 k-points, spin-polarised): 55 s on 4 vCPUs (AMD EPYC).", "Together these used 85 vCPU-minutes."]}}